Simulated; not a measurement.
{"formula": "LiNi3Cl8", "space_group": "C2/m", "property": "a calculation that gave no result", "of": {"calculation": "magnetocrystalline anisotropy", "settings": {"functional": "r2SCAN", "self-consistent": false}}, "method": {"name": "magnetocrystalline anisotropy, for the crystal as relaxed in r²SCAN+U+rVV10 (U = 2.4 eV on Ni)", "program": "dft"}, "notes": ["The remaining notes are on the crystal's structure and ground state.", "r²SCAN+U+rVV10 can choose the wrong magnetic order, or give one to a crystal that really has none."], "caution": "The crystal's structure or ground state is in some doubt; see the notes after the results.", "structure": {"cell": {"a": 12.042, "b": 6.886, "c": 6.851, "beta": 124.02}, "sites": [["Li", "2a", 0, 0, 0], ["Ni", "2b", 0, 0.5, 0], ["Ni", "4e", 0.25, 0.25, 0], ["Cl", "4i", 0.2471, 0, 0.2318], ["Cl", "4i", 0.2539, 0, 0.7583], ["Cl", "8j", 0.0098, 0.2622, 0.7685]], "relaxed_in": "r²SCAN+U+rVV10 (U = 2.4 eV on Ni)", "starting_structure": "a calculated one from the Alexandria database"}, "ground_state": {"method": "r²SCAN+U+rVV10", "program": "dft", "energy_above_hull_meV_per_atom": 57, "magnetic_order": "ferromagnetic", "kind_of_order_is_decided_in_this_method": false}, "notes_on_the_results": {"notes": ["The anisotropy is not settled, since the spins' response to spin–orbit coupling comes out unstable. An unstable response may be the method's fault, or the calculated collinear order may be no minimum.", "The remaining notes are on the crystal's structure and ground state.", "The magnetic order is undecided, since the lowest states are too close to rank with confidence.", "The ground state's Fermi level lies about 0.3 eV below a gap of about 2.3 eV, with 1 hole between them for every 12 atoms.", "The crystal comes out as a metal with its U, which suits insulators: a U favours moments, and an order of charges or orbitals that would open a gap can be missed."]}, "run_times": {"this_calculation": ["r²SCAN single point with force-theorem magnetic anisotropy, stopped by an error, 3 runs (12 atoms, 192 k-points, spin-polarised): 89 s to 1.9 min each on 16 vCPUs (Intel Xeon), summing to 4.9 min."]}}